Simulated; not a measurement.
{"formula": "MnCo4Ga5", "space_group": "P4/mmm", "property": "electric field gradients and quadrupole couplings", "method": {"name": "r²SCAN", "program": "dft", "known_error": "In our tests on 74 crystals, none a known magnet or with a U, 83 quadrupole couplings lay typically 10% from the measured ones, but small ones can be far off, and in four salts with nearly degenerate d orbitals Fe's Mössbauer splittings were mostly 1.6 to 3 times too large."}, "notes": ["The gradients are for atoms at rest. Vzz is the tensor's principal value of largest size. A coupling is the size of eQVzz/h, for the isotope's tabulated quadrupole moment Q (Stone, IAEA, INDC(NDS)-0833, 2021). A site's number counts its element's sites in the structure's order.", "The gradients are those of the magnetic state, whose order, uneven filling of the orbitals or slight distortion can give a site a gradient or an asymmetry that the structure's symmetry forbids. Where it makes a site's atoms differ, the largest is given. An NQR line leaves out the hyperfine field of that order, which would split it.", "The remaining notes are on the crystal's structure and ground state.", "r²SCAN puts the magnetic metals Cr, Fe and Co too low in energy beside many of their compounds, so one that has been made can seem unstable, most of all where that element is among its competing phases.", "r²SCAN can give a metal moments that are too large, or that the real one lacks, and can choose the wrong order."], "caution": "Some of these results are doubtful; see the notes after them.", "values": {"sites": {"Mn": {"Vzz_1e21_V_per_m2": 2.81, "asymmetry": 0.0, "isotope": "55Mn", "quadrupole_coupling_size_MHz": 22.4, "highest_NQR_line_MHz": 6.72}, "Co1": {"Vzz_1e21_V_per_m2": -0.2, "asymmetry": 0.0, "isotope": "59Co", "quadrupole_coupling_size_MHz": 2.03, "highest_NQR_line_MHz": 0.435}, "Co2": {"Vzz_1e21_V_per_m2": -1.64, "asymmetry": 0.0, "isotope": "59Co", "quadrupole_coupling_size_MHz": 16.6, "highest_NQR_line_MHz": 3.56}, "Ga1": {"Vzz_1e21_V_per_m2": 0.78, "asymmetry": 0.0, "Vzz_axis": "along c", "isotope": "69Ga", "quadrupole_coupling_size_MHz": 3.22, "highest_NQR_line_MHz": 1.61}, "Ga2": {"Vzz_1e21_V_per_m2": -0.01}, "Ga3": {"Vzz_1e21_V_per_m2": 0.7, "asymmetry": 0.0, "Vzz_axis": "along c", "isotope": "69Ga", "quadrupole_coupling_size_MHz": 2.88, "highest_NQR_line_MHz": 1.44}}}, "structure": {"cell": {"a": 2.888, "c": 14.476}, "sites": [["Mn", "1a", 0, 0, 0], ["Co", "2g", 0, 0, 0.2092], ["Co", "2g", 0, 0, 0.4034], ["Ga", "1d", 0.5, 0.5, 0.5], ["Ga", "2h", 0.5, 0.5, 0.1142], ["Ga", "2h", 0.5, 0.5, 0.3069]], "relaxed_in": "r²SCAN", "starting_structure": "a calculated one from the Alexandria database"}, "ground_state": {"method": "r²SCAN", "program": "dft", "energy_above_hull_meV_per_atom": 33, "magnetic_order": "antiferromagnetic"}, "notes_on_the_results": {"notes": ["At Ga2, a coarser mesh of k-points changes the gradient by 155%.", "By Löwdin's projections, Ga1's p orbital along the axis of Vzz holds 0.80 electrons, and the two across it 0.82 each on average; Ga2's p orbital along the axis of Vzz holds 0.85 electrons, and the two across it 0.83 each on average; Ga3's p orbital along the axis of Vzz holds 0.79 electrons, and the two across it 0.82 each on average. These counts move charge from anions to cations, so they compare only between sites with like neighbours, and to about 0.03 electron. In our tests an imbalance of under 0.2 electron followed the gradient poorly.", "At Mn, Co1 and Co2, a coarser mesh of k-points may change the gradient by up to a quarter, or by 0.04 × 10²¹ V/m² where it is small.", "At Ga2 the asymmetry comes out as 0.00, with Vzz along c, and 69Ga's coupling and highest NQR line as 0.045 and 0.023 MHz. Only Vzz is given as a value, and it shows only that the gradient is near zero, since in a metal so small a one may be mostly the k-mesh's noise."]}, "run_times": {"this_property": ["r²SCAN single point with electric field gradients, 2 runs (20 atoms, spin-polarised): 65 s (392 k-points) and 2.5 min (968 k-points) on 16 vCPUs (AMD EPYC).", "r²SCAN single point (20 atoms, 392 k-points, spin-polarised): 74 s on 16 vCPUs (AMD EPYC).", "Together these used 77 vCPU-minutes."]}}